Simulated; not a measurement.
{"formula": "CdSO3", "space_group": "P2_1/c", "property": "spin–orbit splittings at the band edges", "method": {"name": "r²SCAN with spin–orbit coupling", "program": "dft", "known_error": "In our tests on 11 semiconductors with no atom heavier than tellurium, r²SCAN's split-off energies were typically 5% under the measured ones (in Carrier and Wei, arXiv:cond-mat/0403409), while its gaps are usually too narrow, and its spin splittings have had only one test against measurement (Sakano et al., arXiv:1205.3005)."}, "notes": ["The bands, and so the gap, were made self-consistent with spin–orbit coupling, with no atom moved.", "The crystal has an inversion, which with time reversal keeps every level twofold, so no band's spins are split.", "The remaining notes are on the crystal's structure and ground state.", "The gap in r²SCAN is typically 20 to 30% too narrow, by our tests."], "structure": {"cell": {"a": 5.583, "b": 12.663, "c": 8.575, "beta": 100.86}, "sites": [["Cd", "4e", 0.1276, 0.2463, 0.1555], ["Cd", "4e", 0.3192, 0.5794, 0.1129], ["S", "4e", 0.0914, 0.5213, 0.7449], ["S", "4e", 0.4685, 0.6749, 0.5133], ["O", "4e", 0.0092, 0.592, 0.2568], ["O", "4e", 0.0827, 0.0763, 0.6585], ["O", "4e", 0.2562, 0.7447, 0.001], ["O", "4e", 0.3019, 0.2419, 0.9221], ["O", "4e", 0.336, 0.5213, 0.8629], ["O", "4e", 0.4895, 0.1581, 0.1574]], "relaxed_in": "r²SCAN", "starting_structure": "a calculated one from the Materials Project"}, "values": {"r²SCAN_gap_without_the_coupling_eV": 3.95, "r²SCAN_gap_with_the_coupling_eV": 3.95, "valence_top_at": "Γ", "conduction_bottom_at": "Γ", "valence_spin_splitting_meV": 0, "valence_spin_splitting_coefficient_α_eV_Å": 0, "conduction_spin_splitting_meV": 0, "conduction_spin_splitting_coefficient_α_eV_Å": 0}, "ground_state": {"method": "r²SCAN", "program": "dft", "energy_above_hull_meV_per_atom": 112, "magnetic_order": "none"}, "notes_on_the_results": {"notes": ["Without the coupling, neither edge is a threefold level that lies clear of the other bands, so no split-off energy is given.", "The remaining notes are on the crystal's structure and ground state.", "Another structure of this formula, one from the Materials Project in space group P2_1/c too but with its atoms arranged differently, lies 6 meV per atom below the crystal."]}, "run_times": {"this_property": ["r²SCAN+SOC single point with band energies (40 atoms, 20 k-points, with a search for the band edges over many further k-points): 45 s on 16 vCPUs (Intel Xeon)."]}}